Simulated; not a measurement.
{"formula": "Fe2Ni7", "space_group": "P-31m", "property": "electric field gradients and quadrupole couplings", "method": {"name": "r²SCAN", "program": "our DFT code", "known_error": "In our tests on 74 crystals, none a known magnet or with a U, 83 quadrupole couplings lay typically 10% from the measured ones, but small ones can be far off, and in four salts with nearly degenerate d orbitals Fe's Mössbauer splittings were mostly 1.6 to 3 times too large."}, "notes": ["The gradients are for atoms at rest. Vzz is the tensor's principal value of largest size. A coupling is the size of eQVzz/h, for the isotope's tabulated quadrupole moment Q (Stone, IAEA, INDC(NDS)-0833, 2021). A site's number counts its element's sites in the structure's order.", "The gradients are those of the magnetic state, whose order, uneven filling of the orbitals or slight distortion can give a site a gradient or an asymmetry that the structure's symmetry forbids. Where it makes a site's atoms differ, the largest is given. An NQR line leaves out the hyperfine field of that order, which would split it.", "The remaining notes are on the crystal's structure and ground state.", "r²SCAN puts the magnetic metals Cr, Fe and Co too low in energy beside many of their compounds, so one that has been made can seem unstable, most of all where that element is among its competing phases.", "r²SCAN can give a metal moments that are too large, or that the real one lacks, and can choose the wrong order."], "caution": "Some of these results are doubtful; see the notes after them.", "structure": {"cell": {"a": 4.307, "c": 6.06}, "sites": [["Fe", "2c", "1/3", "2/3", 0], ["Ni", "1a", 0, 0, 0], ["Ni", "6k", 0.3368, 0, 0.332]], "relaxed_in": "r²SCAN", "starting_structure": "a calculated one from the Alexandria database"}, "values": {"sites": {"Fe": {"Vzz_1e21_V_per_m2": 0.95, "asymmetry": 0.0}, "Ni1": {"Vzz_1e21_V_per_m2": -1.06, "asymmetry": 0.0, "Vzz_axis": "along c", "isotope": "61Ni", "quadrupole_coupling_size_MHz": 4.15, "highest_NQR_line_MHz": 2.08}, "Ni2": {"Vzz_1e21_V_per_m2": 1.26, "asymmetry": 0.47, "Vzz_axis": "at right angles to c (towards a neighbouring Ni)", "isotope": "61Ni", "quadrupole_coupling_size_MHz": 4.92, "highest_NQR_line_MHz": 2.55}}}, "ground_state": {"method": "r²SCAN", "program": "our DFT code", "energy_above_hull_meV_per_atom": 79, "magnetic_order": "ferromagnetic"}, "notes_on_the_results": {"notes": ["By Löwdin's projections, Ni1's d orbitals hold 8.82 electrons, and dxy + dx²−y² − (dxz + dyz)/2 − dz² is −0.04, with z along the axis of Vzz; Ni2's d orbitals hold 8.81 electrons, and dxy + dx²−y² − (dxz + dyz)/2 − dz² is +0.04, with z along the axis of Vzz. These counts move charge from anions to cations, so they compare only between sites with like neighbours, and to about 0.03 electron. A positive imbalance makes Vzz more positive, but uneven p orbitals, which aren't counted, often outweigh it.", "The gradient at Ni1 and Ni2 is less sure than the known error says. In our repeats of gradients over 0.3 × 10²¹ V/m² that passed our other checks, our DFT code's and VASP's sizes differed by over a quarter at 17 of 48 sites of Ni and 12 of 44 of Ir, against 4% of all others.", "At Fe, a coarser mesh of k-points may change the gradient by up to a quarter, or by 0.04 × 10²¹ V/m² where it is small."]}, "run_times": {"this_property": ["Our DFT code, r²SCAN single point with electric field gradients, 2 runs (9 atoms, spin-polarised): 55 s (2,475 k-points) and 1.9 min (3,993 k-points) on 16 vCPUs (AMD EPYC).", "Our DFT code, r²SCAN single point (9 atoms, 1,152 k-points, spin-polarised): 42 s on 16 vCPUs (AMD EPYC).", "Together these used 56 vCPU-minutes."]}}